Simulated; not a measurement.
{"property": "adsorption energy", "adsorbate": "MgCp2", "adsorbate_name": "bis(cyclopentadienyl)magnesium", "adsorbate_formula": "C10H10Mg", "surface": "bare θ-TaN(0001), ending in Ta", "series": ["Adsorption of the compounds MCp2 on bare θ-TaN(0001), ending in Ta, changing the central atom M"], "definition": "The energy of the slab with one adsorbate, less those of the relaxed clean slab and the free adsorbate, so that a negative one means binding. It has no zero-point, thermal or spin–orbit term.", "method": "Plane-wave PAW DFT, with a dipole correction and Gaussian smearing of 0.2 eV, extrapolated to none. r²SCAN+rVV10 relaxed the slabs at a cutoff of 570 eV with a shifted 2×2 mesh, and their energies are single points with a shifted 3×3 mesh. rev-vdW-DF2 and vdW-DF2 each relaxed the lowest structure and its references again, with no search of its own (so a looser form may be lower in it) and with the slab scaled to its own lattice, at 510 eV (570 for vdW-DF2). The free adsorbate is in a box, at Γ with 0.01 eV of smearing, relaxed from a conformer that the learned potential OrbMol chose. The DFT code's cutoffs are the middle of a smooth edge, and its single points have its search for lower electronic states. The slab's runs have no spin.", "slab": "The slab was cut from the bulk crystal, with 7 atomic layers, and Ta outermost on both sides. The lowest 3 are held at the bulk's places. Its cell has 48 Ta and 36 N, and one adsorbate on one side, which is 1.12 per nm².", "search": "The learned potential PET-MAD with D3 and another learned potential proposed poses from 240 starts and 48 further moves. DFT took a few steps in 17 trials, and went on to relax 6. The search was for the whole molecule, and didn't look for its reactions, whose products may lie much lower. A further search with PET-MAD, from 80 more starts, let the molecule's ligands slip on its metal, and DFT's trials include its best whole poses. Starts were put in contact, so a barrier may lie between the gas and a structure here.", "known_errors": "Against 5 measured energies of small molecules on RuO₂, IrO₂ and TiN, r²SCAN+rVV10 failed our check. It missed them by 0.47 eV on average (41% of their mean), mostly binding too strongly. The other methods' errors in the energies were 31% in rev-vdW-DF2, 17% in vdW-DF2 and 36% in RPBE. None of those adsorbates had Mg. Against the RPA on its own structures, on Cu, Ru, Mo and TiN, r²SCAN+rVV10 bound molecules more strongly by 0.42 eV on average (44%, in 38 cases), and atoms and radicals by 0.45 eV (12%, in 17). rev-vdW-DF2 did so by 21% and 13%. In 70 random cases, two searches that were at least as thorough as this one differed by over 0.05 eV in five (by up to 1.2 eV, or about 50%), and in a sixth only one of them found a minimum with the molecule whole. So a lower structure is missed in a few per cent or more. In 25 cases, 1.3 to 2 times the area moved the energy by 0.02 eV on average (1%), and 0.19 at most. On ten metallic faces two more held layers moved CO's and O's energies by 0.06 eV on average (2%), and by 0.13 at most.", "notes": ["A ligand has slipped or loosened, so that 3 of the molecule's 10 Mg–C bonds are still near a normal length.", "θ-TaN has the structure of WC, and isn't the usual hexagonal phase, ε. Barrier films are mostly cubic or amorphous.", "The energies here count from a higher, metastable form."], "doubts": ["Some of these results are doubtful; see the notes after them."], "adsorption_energy_eV": {"r²SCAN+rVV10": -5.1, "rev-vdW-DF2": -4.5, "vdW-DF2": -1.92}, "agreement": "The 3 functionals agree on the sign. They span 3.18 eV, or 62% of r²SCAN+rVV10's value.", "lower_product_from_another_start": {"about": "So in r²SCAN+rVV10 the whole adsorbate is at best metastable. The barrier to this wasn't calculated and may be high, and other products may lie lower.", "binding": "It is split into C10H8Mg (bonded to the surface's Ta) and 2 × H (bonded to the surface's Ta). Within the adsorbate 5 Mg–C and 2 C–H bonds opened.", "energy_from_the_same_zero_eV": {"r²SCAN+rVV10": -6.84, "rev-vdW-DF2": -6.21, "vdW-DF2": -4.08}}, "in_r²SCAN+rVV10": {"geometry": {"about": "A bond here is a distance within 0.4 Å of the sum of two covalent radii, or 0.3 Å with H.", "binding": "4 of its C are each bonded to 1 Ta of the surface; its Mg is bonded to 3 Ta of the surface; 1 of its C is bonded to 2 Ta of the surface; 3 of its C are each bonded to 3 Ta of the surface; 2 of its H are each bonded to 1 Ta of the surface. Within the adsorbate 7 Mg–C bonds opened.", "bonds_to_the_surface": {"adsorbate C (which had bonds to 2 C, 1 H and 1 Mg) to surface Ta (which had 3 N among its neighbours)": {"ang": [2.08, 2.2, 2.25, 2.28, 2.31, 2.35, 2.36, 2.38, 2.44, 2.45, 2.47, 2.48, 2.51, 2.54, 2.73], "bond_index_ICOBI": [0.63, 0.58, 0.49, 0.44, 0.34, 0.41, 0.3, 0.35, 0.42, 0.29, 0.31, 0.24, 0.23, 0.25, 0.22]}, "adsorbate Mg (which had bonds to 10 C) to surface Ta (which had 3 N among its neighbours)": {"ang": [2.84, 2.86, 2.88], "bond_index_ICOBI": [0.12, 0.12, 0.23]}, "adsorbate H (which had bonds to 1 C) to surface Ta (which had 3 N among its neighbours)": {"ang": [2.01, 2.26], "bond_index_ICOBI": [0.13, 0.06]}}, "height_of_its_lowest_C_over_the_outermost_Ta_ang": 1.7, "its_most_changed_bonds_free_and_adsorbed_ang": {"Mg–C": [[2.322, 4.785], [2.322, 4.613], [2.322, 3.536], [2.322, 3.464]], "C–C": [[1.418, 1.569], [1.418, 1.537], [1.418, 1.53], [1.418, 1.524]], "C–H": [[1.08, 1.17], [1.08, 1.118], [1.08, 1.1], [1.08, 1.099]]}, "largest_move_in_the_slab_but_for_H_ang": {"Ta": 0.15}, "shortest_distance_to_its_periodic_images_ang": 2.74}, "parts_of_the_energy_eV": {"straining_the_slab": 0.5, "straining_the_adsorbate": 10.12, "between_its_periodic_images_without_the_slab": -0.06, "joining_the_two_in_those_shapes": -15.66}, "rVV10's_term_within_the_whole_eV": -1.19, "bader_charges_e": {"net_on_the_adsorbate's_atoms": -2.22, "at_its_closest_bonds_before_and_after": {"adsorbate Mg (which had bonds to 10 C)": [1.71, 1.53], "adsorbate H (which had bonds to 1 C)": [0.03, -0.07], "adsorbate C (which had bonds to 2 C, 1 H and 1 Mg)": [-0.2, -0.32], "surface Ta (which had 3 N among its neighbours)": [0.79, 1.36]}}, "dipole_of_the_free_adsorbate_debye": 0.0, "work_function_clean_and_covered_eV": [5.23, 3.23], "d_band_centre_of_the_clean_site_from_the_fermi_level_eV": {"Ta": 1.42}, "other_relaxed_structures": [{"binding": "Its Mg is bonded to 3 Ta of the surface; 2 of its C are each bonded to 3 Ta of the surface; 4 of its C are each bonded to 1 Ta of the surface; 4 of its H are each bonded to 1 Ta of the surface. Within the adsorbate 4 Mg–C bonds opened.", "closest_bonds": ["adsorbate Mg (which had bonds to 10 C) to surface Ta (which had 3 N among its neighbours), 2.91 Å", "adsorbate Mg (which had bonds to 10 C) to surface Ta (which had 3 N among its neighbours), 2.91 Å"], "energy_from_the_same_zero_eV": -3.71}, {"binding": "2 of its C are each bonded to 1 Ta of the surface; 2 of its C are each bonded to 2 Ta of the surface; 1 of its C is bonded to 3 Ta of the surface; 1 of its H is bonded to 1 Ta of the surface.", "closest_bonds": ["adsorbate C (which had bonds to 2 C, 1 H and 1 Mg) to surface Ta (which had 3 N among its neighbours), 2.12 Å", "adsorbate C (which had bonds to 2 C, 1 H and 1 Mg) to surface Ta (which had 3 N among its neighbours), 2.12 Å"], "energy_from_the_same_zero_eV": -3.28}], "structure": {"about": "In Å, from the slab's nearest atom, with z along the outward normal.", "cell_ang": [[10.15, 0.0, 0.0], [-5.075, 8.79, 0.0], [0.0, 0.0, 30.0]], "adsorbate": ["Mg -4.27 1.52 2.37", "C -2.65 0.67 3.71", "C -1.97 1.17 2.50", "C -1.38 -0.03 1.82", "C -2.10 -1.18 2.45", "C -2.75 -0.70 3.62", "H -2.89 1.27 4.58", "H -1.35 2.05 2.60", "H -0.22 -0.06 2.00", "H -1.67 -2.18 2.44", "H -3.22 -1.34 4.36", "C -6.99 -0.21 1.76", "C -7.72 -1.53 2.06", "C -6.65 -2.59 1.81", "C -5.29 -1.85 2.00", "C -5.57 -0.41 2.30", "H -7.52 0.69 2.16", "H -8.33 -1.60 2.95", "H -6.85 -3.50 2.39", "H -4.51 -2.31 2.60", "H -5.49 -0.15 3.37"], "nearest_atoms_of_the_slab": ["Ta 0.00 0.00 0.00", "Ta -7.67 -1.51 -0.03", "Ta -5.11 -0.08 0.18", "Ta -5.10 -2.98 0.06", "Ta -7.62 1.45 0.04", "Ta -2.47 -1.50 0.15", "Ta -2.48 1.47 0.14", "Ta -7.60 -4.44 0.04", "Ta -5.07 2.93 -0.01", "Ta -0.01 -3.00 0.02", "Ta 0.04 2.93 0.00", "N -6.75 -0.02 -1.42", "N -1.68 -0.03 -1.40", "N -6.75 -2.98 -1.43", "Ta -2.52 -4.44 0.02", "N -4.21 -1.50 -1.36", "N -4.21 1.43 -1.36", "N -9.31 -1.49 -1.46"]}}, "as_the_other_functionals_relaxed_it": {"rev-vdW-DF2": {"lattice_longer_by_percent": 0.3, "bond_from_its_C_to_Ta_ang": 2.09}, "vdW-DF2": {"lattice_longer_by_percent": 2.7, "binding": "4 of its C are each bonded to 1 Ta of the surface; its Mg is bonded to 3 Ta of the surface; 2 of its C are each bonded to 2 Ta of the surface; 2 of its C are each bonded to 3 Ta of the surface; 1 of its H is bonded to 1 Ta of the surface. Within the adsorbate 7 Mg–C bonds opened.", "bond_from_its_C_to_Ta_ang": 2.15}}, "orbital_levels_from_the_vacuum_eV": {"about": "An empty level within 1.2 eV of the vacuum is left out.", "r²SCAN+rVV10": {"free_adsorbate": {"highest_filled": -5.53}}}, "notes_on_the_results": {"doubts": ["It counts as whole, but has 7 Mg–C bonds stretched by over 18%, and so has gone part of the way to a reaction."]}, "runs_below": "They are those on the slab with its adsorbate, and any that ran out of memory. The references' had like inputs, and are left out with their warnings. The first steps were stopped after six on purpose, which the DFT code can call a failure.", "run_times": ["relaxations with a learned potential, and not DFT (105 atoms): 24 s on one shared H100.", "search for poses with the learned potential PET-MAD-S 1.6.0 and D3, 2 runs (105 atoms): 1,443 to 1,498 s each on 16 vCPUs (AMD EPYC).", "r²SCAN+rVV10 first steps from several poses in the DFT code, 5 runs (105 atoms): 573 to 1,725 s each on 8 vCPUs (AMD EPYC, Intel Xeon).", "r²SCAN+rVV10 relaxation, 6 runs (105 atoms): 366 to 1,171 s each on 8 vCPUs (AMD EPYC, Intel Xeon).", "run in the DFT code that needed more memory, 2 runs: 762 to 1,069 s each on 8 vCPUs (AMD EPYC).", "r²SCAN+rVV10 single point (105 atoms): 1,164 s on 16 vCPUs (Intel Xeon).", "r²SCAN+rVV10 single point, 3 runs (105 atoms): 1,024 to 1,692 s each on 8 vCPUs (AMD EPYC, Intel Xeon).", "rev-vdW-DF2 relaxation, 2 runs (105 atoms): 236 to 379 s each on 8 vCPUs (AMD EPYC, Intel Xeon).", "rev-vdW-DF2 single point, 2 runs (105 atoms): 161 to 195 s each on 8 vCPUs (AMD EPYC, Intel Xeon).", "vdW-DF2 relaxation, 2 runs (105 atoms): 311 to 575 s each on 8 vCPUs (AMD EPYC).", "vdW-DF2 single point, 2 runs (105 atoms): 274 to 484 s each on 8 vCPUs (Intel Xeon)."]}